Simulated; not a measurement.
{"formula": "TaWTe4", "space_group": "Cm", "property": "Bader charges", "method": {"name": "r²SCAN+rVV10, with Bader's analysis of the density", "program": "our DFT code", "known_error": "In our tests on over 100 crystals, our DFT code's and VASP's mean charges of an element differed by 0.01 e in the median, and by about 0.3 e at most, in perchlorates, where our DFT code's match a calculation with all the electrons."}, "notes": ["Sites are numbered by element in the order of the structure's list, and are given only where an element's atoms differ by 0.05 e or more.", "A Bader charge is not an oxidation state: in a salt it's usually smaller, and in an alloy it also counts how the atoms share the space.", "Our own script averages the atoms' charges, and gives any maximum of the density on a bond between two like atoms of a non-metal or metalloid to those atoms.", "Electrons between the atoms, as in an electride, count as an atom's unless the density has a maximum there.", "The values leave out spin–orbit coupling."], "structure": {"cell": {"a": 14.5, "b": 3.541, "c": 6.491, "beta": 109.9}, "sites": [["Ta", "2a", 0, 0, 0], ["W", "2a", 0.4867, 0, 0.6319], ["Te", "2a", 0.0961, 0, 0.4724], ["Te", "2a", 0.3904, 0, 0.1705], ["Te", "2a", 0.6468, 0, 1.0092], ["Te", "2a", 0.8417, 0, 0.6173]], "relaxed_in": "r²SCAN+rVV10", "starting_structure": "a calculated one from the Alexandria database"}, "values": {"mean_charges_e": {"Ta": 1.21, "W": 0.54, "Te": -0.44}, "charges_of_unlike_sites_e": {"Te1": -0.39, "Te2": -0.46, "Te3": -0.49, "Te4": -0.41}, "mean_basin_volumes_Å3": {"Ta": 15.0, "W": 17.0, "Te": 31.2}}, "ground_state": {"method": "r²SCAN+rVV10", "program": "our DFT code", "energy_above_hull_meV_per_atom": 10, "magnetic_order": "none"}, "run_times": {"this_property": ["Our DFT code, r²SCAN+rVV10 single point with Bader charges (6 atoms, 588 k-points): 22 s on 16 vCPUs (AMD EPYC)."]}}